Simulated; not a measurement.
{"title": "On bare monoclinic ZrO₂(-111), one Zr atom takes 3 OiPr", "sort": "removal by an acid", "process": "A model of a step in thermal atomic layer etching. Materials and reagents are varied systematically, so this pair needn't be a known or workable etch.", "surface": "bare monoclinic ZrO₂(-111). The reacting atom is one of the top Zr atoms, chosen for its low coordination. It starts with 6 O as neighbours.", "notation": "Each energy is that of its equation's right side less the left, so it's negative where energy is released. What isn't in square brackets is a gas. OiPr is isopropoxide.", "series": [{"series": "On oxides, a metal atom takes 3 OiPr", "what_changes": "the surface", "here": "bare monoclinic ZrO₂(-111)"}, {"series": "On bare monoclinic ZrO₂(-111), one Zr atom takes 3 of an anionic ligand", "what_changes": "the ligand", "here": "OiPr"}, {"series": "On bare monoclinic ZrO₂(-111), one Zr atom takes one OiPr after another", "what_changes": "their number", "here": 3}], "method": {"slab": "The slab was cut from the bulk crystal, with 3 trilayers, of which the lowest is held. Its back is bare and relaxed. For this record DFT relaxed all but the 36 held atoms of the slab's 108 (Zr₃₆O₇₂), in a periodic cell of 11.97 by 12.18 Å at 114° (1.33 nm²) that is 27.5 Å high.", "dft": "Plane-wave PAW DFT in our DFT code, with a cutoff of 570 eV (around which the plane waves fade out), the Γ point alone, Gaussian smearing of 0.02 eV and a dipole correction. Each gas is one molecule in a box, at the same cutoff. Structures were converged on r²SCAN+rVV10's own forces, to 0.03 eV/Å unless a doubt says otherwise, by our optimiser, in which a learned potential only chooses the next point. Each energy is then a single point with a search for lower electronic states, magnetic ones included. The values in HSE06-D3(BJ), rev-vdW-DF2, RPBE and ωB97M-V are such single points on r²SCAN+rVV10's structures, and not those methods' own minima or saddles. RPBE has no dispersion term, so can put a state that dispersion binds, as it does a large adsorbed molecule, far too high.", "search": "Each changed surface was searched with the potential PET-MAD-S 1.6, learned from r²SCAN without spin, with D3(BJ) added, in 576 to 720 relaxations from random starts, short hot dynamics, ligands placed anew, hops of anions and hops of protons. Only forms in which every ligand is whole and bonded to the reacting atom, and no other metal atom has moved by over 1.6 Å, were counted. Those counts include a deeper search, from new starts and with more moves of anions, for the surface with 2 OiPr on its Zr atom and 2 H on its O atoms and the surface with 3 OiPr on its Zr atom and 3 H on its O atoms. More starts were then made from these states' forms and their relatives' (with other ligands, or more or fewer, on this slab or a like one), and most were first relaxed and ranked with a second learned potential. Such a start led DFT to the given form of [the surface with 3 OiPr on its Zr atom and 3 H on its O atoms]. This record's counts and times leave out that ranking, and the starts that weren't kept. Molecules' shapes and spins were searched with the learned potential OrbMol-v2. DFT relaxed the lowest one or few of each, and its own lowest is given. A lower form may exist."}, "known_errors": ["This sort missed our check against whether acetylacetone etches oxide powders continuously, a little or not at all, which tests only an order. Over 9 cases, the energy of an atom's whole removal from one flat face in r²SCAN+rVV10 put 7 of 20 like pairs (35%) in the measured order, where the mark was 75% and chance gives 50%. So these energies alone don't tell which oxides an acid etches. No other acid was tested. Split afterwards, 4 of 6 pairs of one valence were right, but only 3 of the other 14. The likely reason is that these energies lack the entropy of the gas that is used up, and so favour a metal that takes more ligands.", "A search with twice the effort and another seed led DFT to a form of one of the changed surfaces over 0.1 eV lower in 11 of 46 repeated cases (by up to 1.33 eV). Those repeats were made without any deeper search. On halides, slabs with 1.5 to 2.1 times the atoms changed 12 cases' energies by 0.076 eV on average (2.1% of their mean size), and by at most 0.22. VASP, on the same structures and where it found the same total moments, changed 26 cases' energies by 0.035 eV on average (1.3% of their mean size), and by at most 0.18. A finer k-mesh changed 24 cases' energies by 0.007 eV on average (0.2% of their mean size), and by at most 0.08.", "With two or more ligands on the atom, one search alone can miss a far lower form. ", "Molecules and crystals passed our check of the changes between like cases, against measured or tabulated enthalpies, which include the vibrations that these energies lack. r²SCAN+rVV10's mean errors, with their shares of the enthalpies' mean size, were 0.17 eV (5%) for 19 sublimations of halides, 0.10 eV (9%) for 13 gaseous dimers and adducts, 0.31 eV (33%) for 9 gas reactions that each exchange two to four F for Cl (half of it from InF₃ alone) and 0.33 eV (35%) for 4 reactions that form gaseous acetylacetonates. In the first two groups its values mostly lie above the enthalpies. On r²SCAN+rVV10's structures the four shares were 4, 8, 50 and 52% in HSE06-D3(BJ); 11, 10, 39 and 46% in rev-vdW-DF2; 43, 42, 41 and 53% in RPBE; 4, 5, 35 and 24% in ωB97M-V.", "Energies are electronic ones, extrapolated to no smearing, with no zero-point, thermal or entropy terms and no spin–orbit coupling. They hold for this slab and coverage, and the slab's size wasn't varied for this case.", "These are differences between minima. No barrier was calculated, nor any decomposition of the ligands, and each gas is the one written molecule, though some would condense or form larger ones."], "values": [{"quantity": "energy to take up the last ligand from its acid", "definition": "[the surface with 2 OiPr on its Zr atom and 2 H on its O atoms] + iPrOH → [the surface with 3 OiPr on its Zr atom and 3 H on its O atoms]", "eV": {"HSE06-D3(BJ)": -0.85, "rev-vdW-DF2": -0.58, "ωB97M-V": -0.85}}], "notes": ["With 2 OiPr, 1 of the surface's own O has changed site. That state's energy includes this, on which the methods can differ much.", "With 2 OiPr, a ligand is mainly bonded to a neighbouring Zr atom.", "In the search for the surface with 3 OiPr on its Zr atom and 3 H on its O atoms, the learned potential met a form 0.55 eV below the given one, in which a ligand was no longer bonded to the reacting atom, and which DFT didn't calculate. That form was passed over, so the state may be metastable.", "With 3 OiPr, 2 of the surface's own O have changed site. That state's energy includes this, on which the methods can differ much.", "With 3 OiPr, a ligand is mainly bonded to a neighbouring Zr atom."], "states": {"about": "All of these are r²SCAN+rVV10's, unless a key names another method. An atom's number is its place in the cell, and a bonded neighbour is any atom within about 1.3 times the sum of the covalent radii. A slab's gap and edges are those of the whole thin slab at its k-points, surface states and underside included, so they aren't the material's own. The dipole is the whole cell's, and is positive where its positive end is on top. Numbers differ from state to state. Positions are those of the reacting atom, its ligands and their bonded neighbours, or of the atoms around a vacancy, with the vacuum along +z.", "each": [{"state": "the starting surface", "formula": "Zr₃₆O₇₂", "bonded_neighbours_Å": {"Zr99": "O106 1.98, O75 2.00, O96 2.13, O78 2.26, O105 2.27, O102 2.28"}, "bonds_that_tie_it_to_the_surface_Å": {"Zr99": [1.98, 2.0, 2.13, 2.26, 2.27, 2.28]}, "bader_charges_e": {"Zr99": 2.65}, "gap_eV": {"r²SCAN+rVV10": 4.17, "HSE06-D3(BJ)": 5.26}, "band_edges_from_the_vacuum_eV": {"r²SCAN+rVV10": {"highest_filled": -6.88, "lowest_empty": -2.71}, "HSE06-D3(BJ)": {"highest_filled": -7.57, "lowest_empty": -2.31}}, "dipole_e_Å": 0.0, "positions_Å": "O75 -0.26 2.79 12.31; O78 -3.07 3.64 12.66; O96 0.11 5.24 13.88; Zr99 -1.19 3.55 13.91; O102 -2.42 1.66 14.27; O105 -2.34 5.45 14.36; O106 0.34 2.67 14.81"}, {"state": "the surface with 2 OiPr on its Zr atom and 2 H on its O atoms", "formula": "Zr₃₆C₆H₁₆O₇₄", "other_starts_relaxed_by_dft_lie_higher_by_eV": [0.02, 0.13, 0.48, 0.48, 0.54, 0.57], "bonded_neighbours_Å": {"Zr99": "O75 2.01, O78 2.10, O105 2.17, O102 2.19, O96 2.21, O122 2.21", "H109": "O107 0.96", "H121": "O106 0.96"}, "bonds_that_tie_it_to_the_surface_Å": {"Zr99": [2.01, 2.1, 2.17, 2.19, 2.21]}, "ligands'_bonds_to_metal_atoms_Å": ["OiPr: O110–Zr84 2.50, O110–Zr89 2.13, O110–Zr99 2.89", "OiPr: O122–Zr82 2.16, O122–Zr99 2.21"], "rise_from_its_starting_place_Å": -0.03, "bader_charges_e": {"Zr99": 2.67, "O110": -1.26, "O122": -1.26, "sum over the ligands": -1.4}, "gap_eV": {"r²SCAN+rVV10": 3.98, "HSE06-D3(BJ)": 5.11}, "dipole_e_Å": 0.68}, {"state": "the surface with 3 OiPr on its Zr atom and 3 H on its O atoms", "formula": "Zr₃₆C₉H₂₄O₇₅", "other_starts_relaxed_by_dft_lie_higher_by_eV": [0.18, 0.19, 0.37, 1.05, 1.11, 1.4, 1.4], "bonded_neighbours_Å": {"Zr99": "O134 2.04, O96 2.04, O105 2.13, O75 2.15, O112 2.25, O78 2.26, O123 2.73", "H109": "O106 0.96", "H110": "O108 0.97", "H111": "O102 0.97"}, "bonds_that_tie_it_to_the_surface_Å": {"Zr99": [2.04, 2.13, 2.15, 2.26]}, "ligands'_bonds_to_metal_atoms_Å": ["OiPr: O112–Zr82 2.14, O112–Zr99 2.25", "OiPr: O123–Zr89 2.35, O123–Zr92 2.26, O123–Zr99 2.73", "OiPr: O134–Zr99 2.04"], "rise_from_its_starting_place_Å": 0.19, "bader_charges_e": {"Zr99": 2.68, "O112": -1.24, "O123": -1.25, "O134": -1.22, "sum over the ligands": -2.08}, "gap_eV": {"r²SCAN+rVV10": 4.12, "HSE06-D3(BJ)": 5.22}, "band_edges_from_the_vacuum_eV": {"r²SCAN+rVV10": {"highest_filled": -5.95, "lowest_empty": -1.83}, "HSE06-D3(BJ)": {"highest_filled": -6.67, "lowest_empty": -1.44}}, "dipole_e_Å": 0.68, "positions_Å": "O75 -0.25 2.70 12.48; O78 -2.90 3.58 12.69; Zr82 1.52 1.79 13.25; Zr89 -4.31 2.18 13.48; Zr92 -1.74 -0.44 13.63; O96 0.19 5.34 13.97; Zr99 -1.14 3.80 14.09; O102 -4.23 3.75 14.99; O105 -2.28 5.60 14.18; O106 2.95 6.91 15.20; O108 -5.32 6.32 14.95; H109 2.50 7.66 15.61; H110 -5.42 5.58 15.57; H111 -3.45 3.75 15.58; O112 0.59 2.67 14.97; C113 1.02 2.71 16.34; C114 1.70 1.42 16.81; C115 1.94 3.90 16.56; H116 0.11 2.86 16.92; H117 1.20 0.54 16.40; H118 2.74 1.39 16.51; H119 1.64 1.37 17.90; H120 2.21 3.99 17.62; H121 2.87 3.78 16.00; H122 1.47 4.83 16.26; O123 -2.41 1.45 14.67; C124 -2.52 1.17 16.11; C125 -3.96 0.91 16.51; C126 -1.63 0.00 16.49; H127 -2.15 2.06 16.61; H128 -4.59 1.78 16.34; H129 -4.39 0.05 15.98; H130 -4.00 0.68 17.58; H131 -2.07 -0.97 16.21; H132 -0.64 0.10 16.04; H133 -1.49 -0.03 17.57; O134 -1.61 3.94 16.07; C135 -2.03 4.95 16.98; C136 -2.63 4.29 18.22; C137 -0.88 5.87 17.36; H138 -2.81 5.56 16.50; H139 -3.49 3.66 17.95; H140 -1.89 3.66 18.71; H141 -2.98 5.04 18.93; H142 -0.12 5.33 17.92; H143 -0.40 6.28 16.46; H144 -1.24 6.70 17.97"}, {"state": "iPrOH", "formula": "C₃H₈O", "bonded_neighbours_Å": {"H1": "O2 0.96"}, "bader_charges_e": {"H1": 0.55, "O2": -1.11}}]}, "run_times": ["r²SCAN+rVV10 relaxation in our DFT code, with the learned potential PET-MAD choosing the steps, 16 runs (108 to 144 atoms): 32 to 285 s each on 16 vCPUs (AMD EPYC, AMD EPYC 9755, Intel Xeon).", "r²SCAN+rVV10 single point in our DFT code, with a search for lower electronic states, 16 runs (108 to 144 atoms): 66 to 284 s each on 16 vCPUs (AMD EPYC, AMD EPYC 9755, Intel Xeon, Intel Xeon 6975P-C).", "search for low forms with the learned potential PET-MAD and D3(BJ), 6 runs (111 to 144 atoms): 1,052 to 5,012 s each on 16 vCPUs (AMD EPYC, Intel Xeon).", "search for low forms with the learned potential PET-MAD and D3(BJ), 2 runs (108 to 111 atoms): 1,792 to 2,085 s each on 32 vCPUs (AMD EPYC, Intel Xeon).", "rev-vdW-DF2 single point in our DFT code, with a search for lower electronic states, 3 runs (108 to 144 atoms): 32 to 126 s each on 16 vCPUs (AMD EPYC, AMD EPYC 9755).", "RPBE single point in our DFT code, with a search for lower electronic states, 3 runs (108 to 144 atoms): 24 to 129 s each on 16 vCPUs (AMD EPYC, AMD EPYC 9755, Intel Xeon).", "HSE06-D3(BJ) single point in our DFT code, with a search for lower electronic states (108 atoms): 20 s on one H200.", "ωB97M-V single point in our DFT code, with a search for lower electronic states (108 atoms): 36 s on one H200.", "HSE06-D3(BJ) single point in our DFT code, with a search for lower electronic states (132 atoms): 512 s on 16 vCPUs (AMD EPYC).", "ωB97M-V single point in our DFT code, with a search for lower electronic states, 2 runs (132 to 144 atoms): 50 to 51 s each on one H100.", "HSE06-D3(BJ) single point in our DFT code, with a search for lower electronic states (144 atoms): 19 s on one H100.", "search for a molecule's low forms with the learned potential OrbMol-v2 (12 atoms): 19 s on 8 vCPUs (AMD EPYC).", "r²SCAN+rVV10 relaxation of a molecule in our DFT code, with the learned potential OrbMol-v2 choosing the steps (12 atoms): 18 s on 16 vCPUs (AMD EPYC).", "r²SCAN+rVV10 single point of a molecule in our DFT code, with a search for lower electronic states (12 atoms): 40 s on 8 vCPUs (AMD EPYC).", "rev-vdW-DF2 single point of a molecule in our DFT code, with a search for lower electronic states (12 atoms): 24 s on 8 vCPUs (AMD EPYC).", "RPBE single point of a molecule in our DFT code, with a search for lower electronic states (12 atoms): 14 s on 8 vCPUs (AMD EPYC).", "HSE06-D3(BJ) single point of a molecule in our DFT code, with a search for lower electronic states (12 atoms): 32 s on 8 vCPUs (AMD EPYC).", "a run of our DFT code that needed more memory (12 atoms): 41 s on 8 vCPUs (AMD EPYC).", "ωB97M-V single point of a molecule in our DFT code, with a search for lower electronic states (12 atoms): 16 s on one H200."]}